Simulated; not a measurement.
{"formula": "LuThS2", "space_group": "R-3m", "property": "relaxed structure and formation energy", "method": {"name": "r²SCAN", "program": "our DFT code", "known_error": "On compounds other than oxides and halides in our tests, it missed measured formation enthalpies by 0.06 eV per atom and volumes by 1.6% on average. Its competing phases and elements may have used any of our builds. Put on one zero, their energies agreed within 0.13 meV per atom in nine of ten, but about one magnetic run in fifty ended in another state."}, "notes": ["A learned potential took the relaxation's first steps, and DFT finished it. No distortion of lower symmetry was looked for, except any that an order of spins or orbitals brings, so the crystal may be unstable against one.", "The values with spin–orbit coupling rest on a further run, with no atom moved. All the others leave it out. In our tests on ThN and ThTe, the coupling raised the formation energy by 0.01 eV per atom in our DFT code, but by 0.06 and 0.03 in VASP.", "The hull is built from a list of measured and predicted phases of these elements, in the same method. Most of those were relaxed by a learned potential and then loosely by DFT, which in a few left the potential's cell as it was.", "In our tests the cohesive energies of Th to Cm missed by up to 1 eV per atom.", "The states at the Fermi level are averaged over about 0.1 eV.", "The formation energy is relative to hcp Lu (ferromagnetic in r²SCAN, unlike the real metal; the moments lower that metal by about 25 meV per Lu atom), fcc Th and orthorhombic S₈.", "Thorium has no stable isotope, so this crystal is radioactive."], "values": {"formation_energy_eV_per_atom": -2.06, "energy_above_hull_meV_per_atom": 3, "cohesive_energy_eV_per_atom": 6.1, "band_gap_eV": 0.0, "states_at_fermi_level_per_eV_per_atom": 0.49, "unenhanced_sommerfeld_coefficient_mJ_per_K2_per_mol_of_atoms": 1.16, "density_g_per_cm3": 9.12, "volume_Å3_per_atom": 21.43, "magnetic_order": "none", "list_of_orders": [{"order": "parallel spins", "energy_meV_per_magnetic_atom": -1.3}, {"order": "no moments", "energy_meV_per_magnetic_atom": 0}], "formation_energy_with_spin_orbit_eV_per_atom": -2.048, "band_gap_with_spin_orbit_eV": 0.0, "states_at_fermi_level_with_spin_orbit_per_eV_per_atom": 0.49, "dimensions_of_bonding": 3, "is_polar": false, "nearest_neighbours_Å": {"Lu–S": 2.67, "Th–S": 2.91}, "neighbours": {"Lu": "6 S at 2.67 Å [LuS₆ octahedron]", "Th": "6 S at 2.91 Å and 6 Th at 3.79 Å [ThS₆ octahedron, angles 81 to 99°]", "S": "3 Lu at 2.67 Å and 3 Th at 2.91 Å"}, "shortest_distances_of_other_pairs_Å": {"Lu–Lu": 3.79}, "lowest_mixture_of_other_formulas": [{"formula": "Lu2ThS3", "space_group": "P-3m1", "share_of_atoms": 0.75, "formation_energy_eV_per_atom": -2.07, "structure_is_by_analogy": true}, {"formula": "ThS", "space_group": "Fm-3m", "share_of_atoms": 0.25, "formation_energy_eV_per_atom": -2.041, "structure_is_from": "the Materials Project"}], "energy_above_that_mixture_meV_per_atom": 3}, "structure": {"cell": {"a": 3.793, "c": 20.646}, "sites": [["Lu", "3a", 0, 0, 0], ["Th", "3b", 0, 0, 0.5], ["S", "6c", 0, 0, 0.2597]], "relaxed_in": "r²SCAN", "before_relaxation": {"source": "a guess, made by putting other elements into a structure that a learned potential had relaxed, and scaling its cell", "space_group": "R-3m", "cell": {"a": 3.857, "c": 19.716}, "sites": [["Lu", "3a", 0, 0, 0], ["Th", "3b", 0, 0, 0.5], ["S", "6c", 0, 0, 0.2545]]}}, "notes_on_the_results": {"notes": ["Through its 6 S, Lu shares edges with 6 Lu and 6 Th, and corners with 6 Th. Through its 6 S, Th shares edges with 6 Lu and 6 Th, and corners with 6 Lu.", "Another structure of this formula, one built by analogy with a form of CeThS₂, in space group P4/mmm, lies 89 meV per atom above the crystal.", "This is the lowest state found from six collinear starts. The list's distances and energies, per Th, are from rougher runs with fewer k-points, on the structure relaxed from parallel spins. With the two compared states relaxed and with the full k-points, the lowest of them loses its moments."]}, "run_times": {"relaxation_and_ground_state": ["The learned potential PET-MAD, first guess at the structure, which DFT may not use (4 atoms): 7 s on 4 vCPUs (AMD EPYC).", "Our DFT code, r²SCAN single point, 8 runs: from 9 s (4 atoms, 400 k-points, spin-polarised, light settings) to 31 s (8 atoms, 200 k-points, spin-polarised, light settings) on 4 vCPUs (Intel Xeon), summing to 2.1 min.", "Our DFT code, r²SCAN relaxation (4 atoms, 500 k-points, 5 steps): 14 s on 4 vCPUs (Intel Xeon).", "Our DFT code, r²SCAN relaxation, 4 runs (4 atoms, 2,916 k-points, 4 steps): from 16 s to 29 s (spin-polarised) on 16 vCPUs, summing to 81 s.", "Our DFT code, r²SCAN single point with band energies (4 atoms, 578 k-points, bands at 300 k-points): 22 s on 4 vCPUs (Intel Xeon).", "Our DFT code, r²SCAN single point with density of states (4 atoms, 1,728 k-points): 19 s on 4 vCPUs (Intel Xeon).", "Our DFT code, r²SCAN+SOC single point with density of states (4 atoms, 1,728 k-points): 24 s on 16 vCPUs (Intel Xeon).", "Together these used 41 vCPU-minutes."]}}